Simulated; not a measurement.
{"material": "amorphous SiO₂/largely crystalline HfO₂ with an oxide layer of 50% La and 50% W, at 10.9×10¹⁴ cations/cm²", "family": "thinner and thicker dipole layers between amorphous silica and largely crystalline hafnia", "design": {"dopant": "W", "codopant": "La", "share": 50, "cations": 12}, "added_cations_1e14_per_cm2": {"La": 5.44, "W": 5.44}, "method": "Learned potentials made this structure. NEP89 quenched the two films, and PET-MAD relaxed them, and then, with every mass set to 25 u, melted the middle of the stack at 5000 K, held it at 3200 K for 4.5 ps, cooled it to 1400 K in 9 ps and then to 100 K, and relaxed it. r²SCAN at 500 eV (PAW, Γ point, dipole correction) then relaxed it for up to 12 steps, towards 0.12 eV/Å. Atoms tagged 0 stayed where the potentials put them, and those tagged 2 moved as one body. The undoped stacks' and crystalline oxides' values were calculated beforehand in the DFT code, with the same PAW files. A threshold shift is the vacuum step of a blank, which is the same stack with a layer of HfO₂, less this stack's. The blank's layer has as many cations as this one. What HSE06 adds to the blank is taken from a blank with eight. No cell was tested for whether bonds still join the silica to the hafnia.", "check_against_measurements": "At this dose the method failed its check. With La, Al and Y, mean shifts from the blank were 0.37 V off, where predicting no shift gives 0.29, though the three came out in the measured order. From the stack with no layer, which wasn't the check's zero, they were 0.20 V off. The measured values were interpolated or scaled from other doses, and the other elements and quantities are unchecked at this one. Measured with La alone, in other stacks: −55 mV for each 10¹⁴/cm² (Suarez-Segovia et al., IEEE Electron Device Letters), and −0.35 V from a cap of unknown dose (Sato et al., VLSI Symposium 2008). No measured shift was compared for W.", "limits": "There is no silicon channel, gate metal or fixed charge, and the layer was put at the interface by hand. The potentials have no explicit long-range electrostatics. PET-MAD's energies favour large dipoles more than r²SCAN's do, so it probably exaggerates differences between layers. The slab's free faces can set its gap. The melt's height is fixed by an assumed volume for each oxide, which the added thickness mostly repeats.", "note": "This is one small glass. Its step scatters from glass to glass by 0.6 to 1.2 V, depending on the layer, so only the mean of many is a prediction. A state's shares are as the DFT code divides it among the atoms, and another division would give other shares.", "zero_of_the_shifts": "The blank only adds HfO₂ to HfO₂, which should shift nothing, yet its vacuum step lies 0.41 ± 0.05 V from that of the stack with no layer, for an unknown cause. So the zero of these shifts is unsure by about that much, and those from the blank were mostly more negative than the measured ones.", "threshold_shift_of_all_cells_V": {"mean": -0.725, "standard_error": 0.071, "cells": 125, "mean_from_the_stack_with_no_layer": -0.318}, "r2SCAN": {"vacuum_step_hafnia_less_silica_eV": -1.203, "slab_gap_eV": 2.667, "highest_filled_state_shares": {"O": 0.93, "Si": 0.0, "Hf": 0.03, "La": 0.04, "W": 0.0}, "lowest_empty_state_shares": {"O": 0.37, "Si": 0.0, "Hf": 0.04, "La": 0.02, "W": 0.57}, "threshold_shift_V": 0.155, "largest_force_left_eV_per_angstrom": 0.682, "dopants": {"La": {"effective_coordination_number": 5.27, "oxygen_bond_angstrom": 2.385, "share_of_its_oxygens_on_Si": 0.22, "share_of_its_oxygens_on_Hf": 0.26}, "W": {"effective_coordination_number": 4.63, "oxygen_bond_angstrom": 1.843, "share_of_its_oxygens_on_Si": 0.07, "share_of_its_oxygens_on_Hf": 0.39}}, "Si_O_Si_bridges": 45, "oxygens_on_one_Si": 6, "O_O_bonds": 0}, "structure_from_the_learned_potentials": {"cell_angstrom": [10.5, 10.5, 32.0], "elements": "O O Si O O Si O O O O Si Si O Si O O Si Si Si O Si O O O Si Si O O O O Si Si O O O O Si O O O O O Si O Si Si O Si O O O O Si O O O O O O O O Si O Si Si Si O O Si O O O O O Hf O O O O O O Hf Hf Hf Hf O Hf Hf O O O O O O O Hf O Hf O O O O O O Hf O Hf Hf O O Hf O Hf O O O O O Hf Hf Hf O O Hf O O O Hf O O O Hf Hf O O Hf O O O O Hf Hf O O O O O O La O O O O O O W O O W O O O O La La W La O La O W O La O O O W O O W O O O", "tags": "100111001101111001110010100101000110100000010100001100010110011111110101211221212111122111112222212112211222112221221111111122221112212212112222111111111111111111111111111111111111111", "positions_angstrom": [[0.426, 7.817, 12.749], [4.109, 6.675, 7.461], [1.584, 4.051, 7.984], [8.633, 7.809, 11.534], [7.012, 5.807, 11.244], [0.986, 4.753, 10.918], [2.352, 7.379, 5.708], [8.678, 5.124, 7.602], [3.995, 1.694, 10.393], [8.814, 3.523, 9.715], [1.629, 8.667, 6.429], [7.314, 7.125, 12.125], [8.826, 1.106, 18.303], [1.689, 8.748, 9.637], [6.788, 10.494, 12.116], [1.655, 8.47, 8.055], [7.398, 9.168, 8.517], [3.057, 6.605, 11.626], [7.628, 0.598, 10.871], [2.243, 5.215, 11.806], [3.836, 0.393, 6.286], [2.869, 3.189, 7.516], [6.047, 8.092, 12.053], [0.127, 3.354, 7.82], [1.306, 7.033, 13.89], [7.943, 5.652, 6.238], [7.91, 9.407, 5.418], [0.187, 8.67, 10.239], [6.96, 10.434, 7.597], [2.462, 7.621, 10.517], [5.672, 6.67, 7.881], [6.789, 10.482, 5.976], [5.194, 10.15, 5.736], [2.394, 10.192, 9.803], [4.234, 9.889, 12.779], [5.534, 3.272, 6.643], [10.205, 7.567, 11.325], [0.074, 8.82, 5.941], [6.182, 8.06, 8.577], [6.534, 6.389, 6.55], [7.602, 4.289, 5.365], [2.514, 9.981, 6.034], [3.943, 3.288, 6.287], [4.974, 9.839, 10.226], [9.007, 8.393, 6.143], [5.444, 9.584, 11.809], [3.984, 0.674, 7.892], [2.973, 6.073, 6.455], [8.116, 2.613, 7.268], [3.692, 1.853, 5.532], [10.449, 6.019, 10.838], [1.701, 4.369, 9.545], [9.042, 3.619, 8.116], [3.614, 4.779, 5.633], [7.008, 1.477, 5.332], [2.881, 7.147, 13.177], [8.846, 6.849, 5.59], [4.508, 6.32, 11.031], [0.219, 3.462, 11.528], [8.65, 8.45, 7.742], [5.913, 5.393, 8.849], [3.858, 0.329, 9.511], [9.026, 1.342, 11.199], [9.172, 2.977, 11.213], [5.312, 2.367, 11.042], [5.675, 5.374, 10.457], [7.667, 6.64, 13.662], [5.183, 3.913, 10.784], [7.038, 2.917, 6.102], [7.876, 9.848, 9.88], [1.665, 5.462, 7.206], [5.435, 2.304, 12.698], [0.44, 5.973, 26.662], [0.162, 5.566, 20.146], [3.054, 4.258, 22.506], [8.08, 7.714, 24.653], [5.36, 0.719, 24.848], [5.947, 8.234, 14.928], [8.125, 2.463, 26.607], [3.994, 9.513, 23.017], [0.435, 2.473, 26.667], [5.097, 9.376, 21.247], [2.333, 7.485, 22.473], [5.086, 6.075, 21.132], [1.872, 2.197, 19.64], [0.433, 9.476, 26.668], [6.832, 4.214, 26.234], [7.975, 7.58, 22.58], [4.7, 3.371, 15.706], [6.32, 0.462, 20.988], [9.188, 5.795, 22.978], [4.004, 6.077, 23.032], [8.08, 4.212, 24.649], [8.125, 9.459, 26.613], [5.36, 4.219, 24.844], [1.582, 7.724, 26.239], [0.11, 0.721, 24.851], [2.589, 0.502, 22.567], [2.83, 7.73, 24.652], [3.85, 2.336, 22.904], [0.676, 7.111, 17.981], [8.08, 0.711, 24.655], [5.36, 7.722, 24.846], [9.357, 2.912, 22.997], [5.164, 2.141, 21.027], [0.108, 7.724, 24.852], [4.244, 2.47, 25.134], [6.831, 7.714, 26.237], [2.135, 0.017, 15.835], [6.202, 7.709, 20.338], [1.58, 0.724, 26.242], [8.13, 5.958, 26.608], [9.496, 2.468, 25.136], [5.094, 0.639, 15.237], [5.684, 2.467, 26.662], [2.876, 9.475, 26.612], [5.411, 4.112, 21.674], [10.097, 9.082, 19.179], [7.424, 4.108, 22.683], [0.042, 9.51, 21.211], [10.408, 4.363, 21.848], [1.415, 5.627, 22.683], [9.047, 7.831, 20.984], [7.677, 0.494, 22.523], [2.831, 4.222, 24.648], [2.881, 5.974, 26.603], [2.878, 2.477, 26.61], [9.498, 5.968, 25.135], [8.817, 1.009, 20.878], [6.668, 6.088, 22.478], [3.247, 5.199, 20.729], [9.494, 9.471, 25.139], [6.829, 0.714, 26.239], [6.772, 7.93, 17.339], [5.687, 5.968, 26.658], [4.248, 5.971, 25.13], [6.694, 2.242, 22.751], [0.11, 4.219, 24.85], [1.371, 1.032, 18.162], [1.421, 9.332, 22.824], [1.585, 4.221, 26.237], [4.243, 9.471, 25.137], [5.682, 9.467, 26.665], [2.831, 0.728, 24.655], [6.628, 1.768, 10.313], [3.866, 2.662, 19.616], [1.545, 7.906, 15.204], [4.979, 9.439, 19.023], [2.445, 5.764, 18.711], [1.136, 7.853, 20.845], [3.013, 2.021, 14.061], [5.233, 5.848, 18.982], [8.332, 3.561, 12.446], [8.403, 4.014, 20.916], [10.367, 2.956, 19.884], [8.632, 2.442, 19.698], [0.612, 5.604, 14.139], [6.67, 9.167, 22.639], [4.71, 2.115, 14.399], [3.799, 0.492, 20.991], [3.976, 7.503, 17.47], [7.285, 5.547, 16.0], [7.304, 2.416, 15.826], [1.895, 2.24, 16.286], [3.629, 9.114, 14.828], [5.424, 7.806, 18.495], [9.11, 4.608, 14.22], [8.897, 8.074, 15.675], [6.229, 4.014, 17.674], [8.526, 6.505, 18.647], [8.834, 1.956, 16.59], [8.47, 3.448, 17.977], [0.462, 9.359, 16.918], [9.385, 0.439, 15.875], [10.102, 3.029, 15.83], [3.795, 7.739, 21.045], [7.336, 7.314, 15.512], [9.237, 9.559, 22.913], [1.579, 3.17, 21.705], [9.955, 7.114, 19.385], [1.921, 3.678, 18.129], [1.181, 0.665, 21.033], [6.709, 2.642, 19.606]]}, "structure_after_r2SCAN": {"cell_angstrom": [10.5, 10.5, 32.0], "elements": "O O Si O O Si O O O O Si Si O Si O O Si Si Si O Si O O O Si Si O O O O Si Si O O O O Si O O O O O Si O Si Si O Si O O O O Si O O O O O O O O Si O Si Si Si O O Si O O O O O Hf O O O O O O Hf Hf Hf Hf O Hf Hf O O O O O O O Hf O Hf O O O O O O Hf O Hf Hf O O Hf O Hf O O O O O Hf Hf Hf O O Hf O O O Hf O O O Hf Hf O O Hf O O O O Hf Hf O O O O O O La O O O O O O W O O W O O O O La La W La O La O W O La O O O W O O W O O O", "tags": "100111001101111001110010100101000110100000010100001100010110011111110101211221212111122111112222212112211222112221221111111122221112212212112222111111111111111111111111111111111111111", "positions_angstrom": [[0.229, 7.524, 12.681], [4.109, 6.675, 7.461], [1.584, 4.051, 7.984], [8.572, 7.712, 11.218], [6.926, 5.739, 11.306], [0.963, 4.714, 10.858], [2.352, 7.379, 5.708], [8.678, 5.124, 7.602], [3.956, 1.68, 10.423], [8.794, 3.493, 9.699], [1.629, 8.667, 6.429], [7.278, 7.166, 11.964], [8.092, 0.902, 17.888], [1.685, 8.767, 9.63], [6.746, 10.464, 12.118], [1.655, 8.47, 8.055], [7.398, 9.168, 8.517], [3.008, 6.6, 11.595], [7.595, 0.595, 10.89], [2.157, 5.236, 11.786], [3.836, 0.393, 6.286], [2.869, 3.189, 7.516], [6.0, 8.092, 11.863], [0.127, 3.354, 7.82], [1.233, 6.915, 13.836], [7.943, 5.652, 6.238], [7.91, 9.407, 5.418], [0.193, 8.675, 10.243], [6.96, 10.434, 7.597], [2.455, 7.631, 10.489], [5.672, 6.67, 7.881], [6.789, 10.482, 5.976], [5.194, 10.15, 5.736], [2.372, 10.212, 9.794], [4.152, 9.854, 12.666], [5.534, 3.272, 6.643], [10.153, 7.47, 11.173], [0.074, 8.82, 5.941], [6.182, 8.06, 8.577], [6.534, 6.389, 6.55], [7.602, 4.289, 5.365], [2.514, 9.981, 6.034], [3.943, 3.288, 6.287], [4.973, 9.861, 10.154], [9.007, 8.393, 6.143], [5.396, 9.588, 11.738], [3.984, 0.674, 7.892], [2.973, 6.073, 6.455], [8.116, 2.613, 7.268], [3.692, 1.853, 5.532], [10.438, 5.963, 10.601], [1.756, 4.284, 9.548], [9.042, 3.619, 8.116], [3.614, 4.779, 5.633], [7.008, 1.477, 5.332], [2.787, 7.15, 13.135], [8.846, 6.849, 5.59], [4.447, 6.275, 11.011], [0.172, 3.466, 11.519], [8.65, 8.45, 7.742], [5.913, 5.393, 8.849], [3.838, 0.349, 9.503], [9.009, 1.318, 11.212], [9.132, 2.952, 11.196], [5.263, 2.355, 11.098], [5.621, 5.333, 10.45], [7.738, 6.928, 13.526], [5.116, 3.881, 10.753], [7.038, 2.917, 6.102], [7.859, 9.872, 9.872], [1.665, 5.462, 7.206], [5.352, 2.294, 12.741], [-0.233, 5.766, 26.35], [-0.481, 5.343, 19.873], [2.361, 4.026, 22.171], [7.407, 7.508, 24.341], [4.686, 0.512, 24.536], [5.713, 8.272, 14.697], [7.451, 2.256, 26.296], [3.391, 9.376, 22.732], [-0.239, 2.267, 26.355], [4.514, 9.24, 20.998], [1.657, 7.211, 22.125], [4.397, 5.943, 20.895], [1.129, 2.014, 19.367], [-0.24, 9.269, 26.356], [6.159, 4.007, 25.923], [7.318, 7.412, 22.268], [4.902, 3.627, 15.72], [5.714, 0.33, 20.719], [8.489, 5.564, 22.656], [3.32, 5.878, 22.743], [7.407, 4.005, 24.338], [7.451, 9.253, 26.301], [4.686, 4.012, 24.533], [0.909, 7.518, 25.927], [-0.564, 0.514, 24.539], [1.965, 0.304, 22.246], [2.157, 7.524, 24.34], [3.22, 2.132, 22.613], [0.035, 6.837, 17.684], [7.407, 0.504, 24.343], [4.686, 7.515, 24.535], [8.642, 2.622, 22.686], [4.524, 1.991, 20.766], [-0.566, 7.517, 24.54], [3.571, 2.263, 24.822], [6.157, 7.508, 25.926], [1.814, -0.012, 15.538], [5.564, 7.538, 20.087], [0.907, 0.517, 25.93], [7.456, 5.752, 26.296], [8.822, 2.262, 24.824], [4.708, 0.759, 15.348], [5.01, 2.26, 26.35], [2.202, 9.269, 26.3], [4.755, 3.973, 21.358], [9.518, 8.85, 18.882], [6.734, 3.954, 22.364], [-0.599, 9.299, 20.915], [9.71, 4.12, 21.571], [0.708, 5.397, 22.42], [8.415, 7.629, 20.68], [7.086, 0.379, 22.222], [2.158, 4.015, 24.337], [2.207, 5.767, 26.291], [2.205, 2.27, 26.299], [8.824, 5.761, 24.824], [8.206, 0.728, 20.499], [5.986, 5.944, 22.214], [2.476, 5.191, 20.517], [8.82, 9.264, 24.827], [6.156, 0.507, 25.927], [5.999, 7.354, 17.045], [5.014, 5.761, 26.347], [3.574, 5.764, 24.818], [6.007, 2.085, 22.464], [-0.564, 4.012, 24.539], [0.825, 0.799, 17.878], [0.815, 9.091, 22.462], [0.912, 4.015, 25.925], [3.57, 9.264, 24.826], [5.009, 9.26, 26.354], [2.157, 0.521, 24.344], [6.591, 1.772, 10.367], [3.011, 2.658, 19.689], [1.341, 7.885, 15.085], [4.56, 9.371, 18.717], [1.849, 5.485, 18.378], [0.471, 7.595, 20.501], [3.019, 2.486, 14.152], [4.468, 5.736, 18.762], [8.256, 3.554, 12.379], [7.722, 3.81, 20.6], [9.684, 2.743, 19.666], [7.951, 2.166, 19.342], [0.718, 5.45, 14.21], [6.073, 9.03, 22.363], [4.721, 2.296, 14.512], [3.196, 0.299, 20.678], [3.19, 7.515, 17.357], [7.3, 5.54, 15.621], [7.014, 2.106, 15.213], [1.361, 2.091, 15.913], [3.405, 9.176, 14.695], [4.711, 7.669, 18.275], [9.06, 4.744, 14.05], [8.399, 8.345, 15.887], [6.207, 4.533, 17.553], [7.887, 6.226, 18.421], [8.412, 1.828, 16.227], [8.077, 3.246, 17.664], [0.184, 9.235, 16.762], [9.341, 0.458, 15.59], [9.627, 3.071, 15.606], [3.168, 7.645, 20.759], [7.082, 7.362, 15.302], [8.611, 9.374, 22.611], [0.854, 2.912, 21.539], [9.368, 6.89, 19.106], [1.275, 3.43, 17.816], [0.549, 0.437, 20.718], [6.108, 2.483, 19.264]]}, "run_times": ["melt and quench of 2 cells with the learned potential PET-MAD, 64 runs (183 atoms): 2,870 to 6,989 s each on 4 vCPUs (AMD EPYC, Intel Xeon).", "r²SCAN relaxation, 127 runs (183 atoms): 169 to 1,057 s each on 16 vCPUs (AMD EPYC, Intel Xeon).", "HSE06 single point, 3 runs (183 atoms): 567 to 1,254 s each on 16 vCPUs (AMD EPYC, Intel Xeon)."]}